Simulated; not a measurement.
{"formula": "Tl2BaCr2O8", "space_group": "R-3m", "property": "relaxed structure and formation energy", "method": {"name": "r²SCAN", "program": "our DFT code", "known_error": "On oxides and halides in our tests, it missed measured formation enthalpies by 0.07 eV per atom and volumes by 1% on average. Its competing phases and elements may have used any of our builds. Put on one zero, their energies agreed within 0.13 meV per atom in nine of ten, but about one magnetic run in fifty ended in another state."}, "notes": ["A learned potential took the relaxation's first steps, and DFT finished it. No distortion of lower symmetry was looked for, except any that an order of spins or orbitals brings, so the crystal may be unstable against one.", "The values with spin–orbit coupling rest on a further run, with no atom moved. All the others leave it out. In our tests on six compounds, our DFT code and VASP differed by 0.01 eV per atom on average in the coupling's effect on the formation energy.", "The hull is built from a list of measured and predicted phases of these elements, in the same method. Most of those were relaxed by a learned potential and then loosely by DFT, which in a few left the potential's cell as it was.", "In our tests the cohesive energies of 22 transition metals missed by 0.4 eV per atom on average, and a compound carries its elements' errors in proportion.", "Without spin–orbit coupling, which lowers free atoms of Tl, Pb, Bi and Po, the cohesive energy is too high.", "A label such as O1 counts that element's sites, in the structure's order.", "Our list of phases has no other structure of this formula, so none was compared.", "In a chromate or an alkali metal's vanadate, the gap in r²SCAN can be too wide, as four were by 15 to 23% in our tests."], "structure": {"cell": {"a": 5.758, "c": 22.205}, "sites": [["Tl", "6c", 0, 0, 0.2007], ["Ba", "3a", 0, 0, 0], ["Cr", "6c", 0, 0, 0.403], ["O", "6c", 0, 0, 0.3293], ["O", "18h", 0.1556, 0.8444, 0.5724]], "relaxed_in": "r²SCAN", "before_relaxation": {"source": "a calculated one from the Materials Cloud three-dimensional crystals database, as copied in the data set Massive Atomic Diversity", "space_group": "R-3m", "cell": {"a": 5.708, "c": 22.008}, "sites": [["Tl", "6c", 0, 0, 0.2005], ["Ba", "3a", 0, 0, 0], ["Cr", "6c", 0, 0, 0.4033], ["O", "6c", 0, 0, 0.3288], ["O", "18h", 0.1573, 0.8427, 0.5718]]}}, "values": {"formation_energy_eV_per_atom": -2.029, "energy_above_hull_meV_per_atom": 0, "cohesive_energy_eV_per_atom": 4.79, "band_gap_eV": 2.73, "gap_is_direct": false, "least_direct_gap_eV": 2.77, "density_g_per_cm3": 6.08, "volume_Å3_per_atom": 16.35, "magnetic_order": "none", "formation_energy_with_spin_orbit_eV_per_atom": -1.999, "band_gap_with_spin_orbit_eV": 2.7, "least_direct_gap_with_spin_orbit_eV": 2.74, "dimensions_of_bonding": 3, "is_polar": false, "nearest_neighbours_Å": {"Cr–O": 1.64, "Ba–O": 2.74, "Tl–O": 2.85}, "neighbours": {"Tl": "10 O (1 at 2.85, 3 at 2.95 and 6 at 3.00 Å)", "Ba": "12 O (6 at 2.74 and 6 at 3.33 Å)", "Cr": "4 O (1 at 1.64 and 3 at 1.65 Å) [CrO₄ tetrahedron]", "O1": "1 Cr at 1.64 Å, 1 Tl at 2.85 Å (Cr–O–Tl 180°) and 3 Ba at 3.33 Å", "O2": "1 Cr at 1.65 Å, 1 Ba at 2.74 Å and 3 Tl (1 at 2.95 and 2 at 3.00 Å)"}, "shortest_distances_of_other_pairs_Å": {"Tl–Cr": 3.61, "Tl–Tl": 3.65, "Ba–Cr": 3.67}, "lowest_mixture_of_other_formulas": [{"formula": "Tl2CrO4", "space_group": "C2/m", "share_of_atoms": 0.538, "formation_energy_eV_per_atom": -1.543, "structure_is_from": "the Materials Project"}, {"formula": "BaCrO4", "space_group": "Pnma", "share_of_atoms": 0.462, "formation_energy_eV_per_atom": -2.583, "structure_is_from": "the Materials Project"}], "energy_above_that_mixture_meV_per_atom": -6}, "notes_on_the_results": {"notes": ["Through its 10 O, Tl shares faces with 3 Tl and 4 Ba, edges with 3 Cr, and corners with 6 Tl and 4 Cr. Through its 12 O, Ba shares faces with 8 Tl, and edges with 6 Ba and 6 Cr. Through its 4 O, Cr shares edges with 3 Tl and 3 Ba, and corners with 4 Tl.", "The formation energy is relative to hcp Tl, bcc Ba, antiferromagnetic bcc Cr and O₂ molecules.", "The relaxed crystal is itself among the listed phases, one from our own calculations.", "No moments survive from a start with parallel spins.", "The band gap is indirect, from the zone-boundary point k = (0.5, 0, 0.5) to a point near k = (0, 0.19, 0.27). The least direct gap lies at the zone-boundary point k = (0.5, 0, 0.5). Here k is in the reciprocal axes of the conventional cell."]}, "run_times": {"relaxation_and_ground_state": ["Our DFT code, r²SCAN single point (13 atoms, 49 k-points, spin-polarised): 9 s on 4 vCPUs (Intel Xeon 6975P-C).", "Our DFT code, r²SCAN relaxation, 2 runs (13 atoms): 11 s (196 k-points, 2 steps) and 20 s (49 k-points, 8 steps) on 4 vCPUs (Intel Xeon).", "Our DFT code, r²SCAN single point with band energies, 2 runs (13 atoms, 49 k-points): 15 s (bands at 28 k-points) and 17 s (bands at 50 k-points) on 4 vCPUs (Intel Xeon).", "Our DFT code, r²SCAN single point (13 atoms, 36 k-points): 8 s on 4 vCPUs (Intel Xeon).", "Our DFT code, r²SCAN+SOC single point with band energies (13 atoms, 36 k-points, bands at 10 k-points): 6 s on 16 vCPUs (Intel Xeon).", "Together these used 6.9 vCPU-minutes."]}}